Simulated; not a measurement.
{"formula": "Sb2Se2S", "space_group": "R-3m", "property": "electronic permittivity and Born charges", "method": {"name": "HSE06 perturbation theory, with the ions held, on the structure from r²SCAN+rVV10", "program": "dft", "known_error": "In our tests of HSE06 on 19 crystals without moments, the electronic permittivity was typically 2% from the measured one, and at worst 35% too low."}, "notes": ["The structure's stability wasn't tested in HSE06.", "The remaining notes are on the crystal's structure and ground state.", "With spin–orbit coupling a gap in r²SCAN+rVV10 is usually too narrow, so it needn't be nearer the real one than the gap without."], "caution": "Some of these results are doubtful; see the notes after them.", "structure": {"cell": {"a": 3.984, "c": 28.56}, "sites": [["Sb", "6c", 0, 0, 0.395], ["Se", "6c", 0, 0, 0.2169], ["S", "3a", 0, 0, 0]], "relaxed_in": "r²SCAN+rVV10", "starting_structure": "a calculated one from the Alexandria database"}, "values": {"electronic_permittivity": null, "refractive_index": null, "principal_refractive_indices": null, "birefringence": null, "reflectance_below_the_gap": null, "electronic_polarisability_Å3_per_formula_unit": null, "electronic_permittivity_tensor": null, "born_charges_e": null}, "ground_state": {"method": "r²SCAN+rVV10", "program": "dft", "energy_above_hull_meV_per_atom": 24, "magnetic_order": "none"}, "notes_on_the_results": {"notes": ["The numbers that follow are only as calculated, and are too unsure to count as results. In HSE06 the least direct gap is under our limit of 0.3 eV, below which the response to a field may not be converged.", "Electronic permittivity ε∞, with the ions held: 21.73 in the plane of a and b and 12.32 along c, with a mean of 18.59. Well below the gap and above the vibrations, the mean gives a refractive index of 4.312, and the birefringence is 1.151, with the lower index for a field along c.", "Born charges in e, as means over directions: Sb +5.67 (principal values +2.29, +7.36 and +7.36), Se −3.25 (principal values −4.48, −4.48 and −0.79), S −4.84 (principal values −5.76, −5.76 and −2.99).", "Where the gap without exact exchange is narrow or closed, as it is here, HSE06's electronic permittivity can be far off.", "Spin–orbit coupling closes the gap in r²SCAN+rVV10, so these values, which leave it out, may be far off.", "The remaining notes are on the crystal's structure and ground state.", "Learned potentials relaxed some other structures of this formula and put them higher, and DFT didn't calculate them, so one may still be lower.", "In r²SCAN+rVV10, a gap as narrow as this crystal's is often half the real one, or less."]}, "run_times": {"this_property": ["HSE06 single point (5 atoms, 100 k-points): 14 s on 16 vCPUs (AMD EPYC).", "HSE06 DFPT permittivity and Born charges with their ground state (5 atoms, 100 k-points): 17 min on 16 vCPUs (AMD EPYC).", "HSE06 DFPT permittivity and Born charges with their ground state (5 atoms, 392 k-points, 2,376-point non-uniform k-mesh for the field's response in a reduced basis, 3×3×3 k-mesh for the exact exchange in that response): 65 min on 32 vCPUs (Intel Xeon).", "Together these used 39 vCPU-hours."]}}